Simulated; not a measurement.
{"formula": "MnAsO4", "space_group": "Cmmm", "property": "band gap and magnetic moments under pressure", "method": {"name": "r²SCAN+U (U = 1.7 eV on Mn), from cells of slightly less and more volume with the shape and atoms relaxed, at 0 K", "program": "dft", "known_error": "In our tests of r²SCAN on nine mostly stiff crystals without moments, the gap's dE/d ln V was on average 1.0 eV from the measured one and its dE/dP 7 meV per GPa, though a soft crystal's error per GPa can be many times that, and those tests say nothing of a magnet's slopes."}, "notes": ["The remaining notes are on the crystal's structure and ground state.", "In our tests on oxides, the gap in r²SCAN with a U missed measured ones by 0.5 eV on average, and was about as often too wide as too narrow.", "r²SCAN+U can choose the wrong magnetic order, or give one to a crystal that really has none."], "structure": {"cell": {"a": 6.214, "b": 6.95, "c": 2.809}, "sites": [["Mn", "2a", 0, 0, 0], ["As", "2c", 0.5, 0, 0.5], ["O", "4h", 0.204, 0, 0.5], ["O", "4i", 0, 0.327, 0]], "relaxed_in": "r²SCAN+U (U = 1.7 eV on Mn)", "starting_structure": "a calculated one from the Open Quantum Materials Database"}, "values": {"gap_slope_with_pressure_meV_per_GPa": -34.9, "gap_slope_with_log_volume_eV": 4.91, "least_direct_gap_slope_with_log_volume_eV": 4.31, "log_moment_slope_with_log_volume": 0.18, "hydrostatic_bulk_modulus_GPa": 140}, "ground_state": {"method": "r²SCAN+U", "program": "dft", "energy_above_hull_meV_per_atom": 23, "band_gap_eV": 2.35, "magnetic_order": "antiferromagnetic"}, "notes_on_the_results": {"notes": ["With 2% less and more volume (steps of 0.02 in ln V), and the shape and atoms relaxed, in the same magnetic order, the pressure changes by +3.07 and −2.55 GPa, which is a bulk modulus of 140 GPa. Each 1% of volume changes a by 0.22%, b by 0.70% and c by 0.08%.", "The r²SCAN+U gap changes by −104 meV when squeezed and by +92 meV when stretched, so dE/d ln V is 4.91 eV and dE/dP is −34.9 meV per GPa.", "The least direct gap changes by −93 meV when squeezed and by +80 meV when stretched, so its dE/d ln V is 4.31 eV and its dE/dP is −30.7 meV per GPa.", "The integral of the spin density's size, which is 0.68 μB per atom, changes by −0.36% when squeezed and by +0.34% when stretched, so d ln m/d ln V is 0.18.", "The remaining notes are on the crystal's structure and ground state.", "The crystal lies 23 meV per atom above another structure of this formula, a measured one (COD 4344916) in space group P2_1/c."]}, "run_times": {"this_property": ["r²SCAN+U relaxation in a fixed cell, 7 runs (12 atoms, 320 k-points, spin-polarised): from 11 s (1 step) to 21 s (4 steps) on 16 vCPUs, summing to 1.9 min.", "r²SCAN+U single point with band energies, 3 runs (12 atoms, 320 k-points, spin-polarised): from 11 s (bands at 70 k-points) to 14 s (bands at 79 k-points) on 16 vCPUs (AMD EPYC), summing to 38 s.", "Together these used 40 vCPU-minutes."]}}